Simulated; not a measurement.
{"material": "amorphous B₆₈Y₁₇P₁₅ oxide", "nominal_atomic_percent": {"B": 25.66, "O": 62.26, "P": 5.66, "Y": 6.42}, "how_its_cells_were_made": "The learned potential PET-MAD-S 1.6 cooled 6 melts of about 101 atoms (starting temperature 2800 to 3200 K) at 76 to 88 K/ps, with its pressure corrected to DFT's, to 45% of their starting temperature, and then to 300 K in a few ps. VASP, in r²SCAN+rVV10 without spin, then relaxed each glass's atoms and volume at 0 K. Springs kept the hot anions from pairing. So fast a quench leaves more disorder than a real glass has, and the composition may really crystallise or unmix.", "cell": "Number 3 of 6. One cell's values scatter about the glass's.", "atoms_in_the_cell": {"B": 26, "O": 63, "P": 6, "Y": 6}, "structure": {"method": "A learned potential's quench, last relaxed in r²SCAN+rVV10 by our DFT code.", "cubic_cell_side_angstrom": 10.717, "positions_angstrom": {"B": [[5.8, 4.5, 6.37], [4.47, 4.08, 2.44], [3.24, 2.49, 6.34], [6.07, 6.48, 4.64], [3.34, 4.27, 4.58], [1.06, 7.64, 9.06], [6.45, 0.11, 2.77], [2.5, 3.25, 1.24], [2.58, 7.91, 5.98], [2.49, 9.51, 7.95], [8.64, 5.4, 1.13], [5.8, 9.57, 9.83], [2.78, 1.35, 8.54], [9.71, 1.21, 5.26], [8.46, 1.57, 1.71], [4.78, 5.88, 8.2], [5.15, 8.3, 7.79], [2.88, 1.01, 0.35], [9.56, 4.99, 9.73], [4.52, 6.61, 10.68], [6.22, 5.17, 1.09], [5.62, 1.92, 5.92], [3.36, 8.06, 1.74], [3.61, 6.72, 3.93], [4.68, 10.15, 1.34], [9.03, 2.92, 3.64]], "O": [[6.27, 5.5, 5.56], [8.29, 8.6, 2.56], [10.47, 7.87, 8.48], [3.42, 7.88, 4.88], [6.47, 9.78, 3.74], [3.37, 4.3, 1.6], [8.84, 1.9, 4.51], [1.93, 8.68, 8.86], [0.61, 10.67, 2.54], [6.37, 0.82, 5.8], [1.57, 7.16, 6.35], [2.79, 3.52, 5.6], [0.61, 9.06, 4.4], [5.07, 8.63, 9.13], [9.59, 6.43, 4.68], [2.69, 1.79, 9.84], [8.71, 2.78, 2.33], [4.14, 9.11, 2.18], [5.15, 4.71, 7.56], [9.24, 10.48, 8.67], [0.43, 1.37, 8.3], [5.85, 9.58, 0.52], [1.33, 3.71, 0.73], [2.93, 9.09, 6.7], [2.48, 0.06, 4.24], [0.36, 9.94, 6.97], [2.78, 2.34, 7.59], [9.35, 0.94, 6.56], [0.42, 5.6, 2.86], [3.52, 7.42, 0.41], [5.55, 6.31, 0.8], [1.42, 0.23, 0.3], [2.84, 1.96, 1.43], [9.8, 3.75, 9.44], [7.08, 7.47, 4.56], [6.08, 3.2, 6.03], [2.95, 0.04, 8.24], [10.31, 9.32, 0.65], [8.34, 7.89, 10.0], [3.85, 0.04, 0.37], [7.48, 5.01, 0.57], [4.43, 5.87, 9.51], [8.54, 9.34, 5.05], [3.03, 7.0, 2.64], [9.61, 4.05, 4.12], [3.0, 5.56, 4.51], [5.73, 4.21, 1.93], [4.26, 3.69, 3.71], [4.24, 1.63, 5.87], [4.83, 7.02, 7.44], [8.33, 7.91, 7.45], [9.04, 5.85, 8.73], [5.57, 9.15, 6.81], [1.79, 8.64, 1.47], [0.22, 0.86, 4.76], [9.08, 1.24, 0.58], [5.26, 0.46, 2.32], [7.65, 0.59, 2.29], [5.06, 6.59, 3.78], [1.22, 6.55, 9.77], [8.65, 5.67, 2.49], [6.76, 10.3, 9.23], [9.74, 5.51, 0.34]], "P": [[10.32, 0.27, 7.71], [9.82, 5.51, 3.54], [1.04, 10.44, 4.05], [7.7, 8.74, 3.92], [0.89, 9.81, 1.2], [8.98, 7.41, 8.74]], "Y": [[1.61, 5.98, 1.07], [10.34, 7.96, 6.03], [4.4, 10.01, 5.01], [7.47, 10.17, 7.13], [8.22, 9.81, 0.33], [0.2, 2.2, 10.31]]}}, "density": {"method": "The volume that VASP's r²SCAN+rVV10 gave after the learned potential's quench.", "known_error": "It was 4% from the measured density (root mean square) in 45 oxide glasses and dense films.", "g_per_cm3": 2.71}, "thermal_conductivity": {"method": "Calculated by the harmonic theory of Allen and Feldman, in r²SCAN+rVV10 without spin, by our plane-wave PAW DFT code. That relaxed the cell's atoms again at its volume, to 0.003 eV/Å, and found its force constants by perturbation theory, at 500 eV and Γ. They were interpolated to 4×4×4 wavevectors, with the long-ranged forces of the Born charges. A mode's diffusivity sums its couplings to the others by the heat flux, and we gave that sum's delta function a Gaussian's standard deviation of 1.8 meV, which is four spacings of the lower half of the modes. The modes have Bose–Einstein statistics, and the structure is frozen at every temperature. Anharmonicity, the long free paths of sound waves, any electrons' heat and a film's interfaces are left out.", "known_error": "It usually reads low, and it failed its check on films. For about 55 bulk oxide glasses at room temperature, it gave a median 0.8 of the measured value, and 0.65 to 1.1 for eight in ten. About a quarter of those were measured as diffusivities, which we multiplied by our own heat capacities. For 19 oxide and nitride films the median was 0.8 too, but that range was 0.5 to 1.6, and it predicted the changes between one laboratory's films no better than assuming none. In–Zn and In–Ga–Zn oxides read 0.45 to 0.75, and no oxide of Hf or Zr could be checked. Other temperatures are nearly unchecked, and the cold values can be much lower still, as Si₃N₄'s was at 100 K.", "cautions": ["Some of these results are doubtful; see the notes after them."], "at_300_k_w_per_m_k": 0.639, "along_x_y_and_z_at_300_k_w_per_m_k": [0.522, 0.685, 0.711], "by_temperature_w_per_m_k": {"100 K": 0.338, "150 K": 0.441, "200 K": 0.519, "250 K": 0.584, "300 K": 0.639, "400 K": 0.727, "500 K": 0.792, "600 K": 0.839}, "notes_on_the_results": {"cautions": ["In this cell, some interpolated modes away from Γ are imaginary, and are left out."]}}, "dielectric_response": {"method": "Perturbation theory in r²SCAN+rVV10 by our DFT code, on a shifted 2×2×2 mesh, with the ions' part from the harmonic modes at Γ. One soft mode can dominate that part in a cell.", "known_error": "These weren't themselves checked against measurements. In 356 oxide cells both constants were a median 2% above those of a method in VASP, whose static constant erred by about 25% against measured oxides. That one was 1.6 to 1.8 times too high for five of nine films with much La or Zr, and only 0.4 to 0.6 of the four highest measured constants, those of Nb₂O₅, SrTa₂O₆, LaLuO₃ and a bismuth borate.", "electronic_dielectric_constant": 2.52, "static_dielectric_constant": 6.36, "mean_born_charges_e": {"B": 2.39, "O": -1.69, "P": 3.62, "Y": 3.7}}, "run_times": ["r²SCAN+rVV10 relaxation, perturbation theory with a field and Allen–Feldman sums in our DFT code (101 atoms): 408 s on 16 vCPUs (AMD EPYC)."]}